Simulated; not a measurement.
{"material": "amorphous SiO₂/largely crystalline HfO₂ with an oxide layer of 75% Ta and 25% Be", "family": "dipole layers between amorphous silica and largely crystalline hafnia", "design": {"dopant": "Ta", "codopant": "Be", "share": 25}, "added_cations_1e14_per_cm2": {"Be": 1.81, "Ta": 5.44}, "method": "Learned potentials made this structure. NEP89 quenched the two films, and PET-MAD relaxed them, and then, with every mass set to 25 u, melted the middle of the stack at 5000 K, held it at 3200 K for 4.5 ps, cooled it to 1400 K in 9 ps and then to 100 K, and relaxed it. r²SCAN at 500 eV (PAW, Γ point, dipole correction) then relaxed it for up to 12 steps, towards 0.12 eV/Å. Atoms tagged 0 stayed where the potentials put them, and those tagged 2 moved as one body. The undoped stacks' and crystalline oxides' values were calculated beforehand in the DFT code, with the same PAW files. A threshold shift is the vacuum step of a blank, which is the same stack with a layer of HfO₂, less this stack's.", "check_against_measurements": "This method missed its check: for six elements, differences between mean shifts were 0.32 V off, where 0.25 was allowed and predicting no change gives 0.44. That supports a large change's direction, and not its size. The other quantities are unchecked. No measured shift was compared for Be.", "limits": "There is no silicon channel, gate metal or fixed charge, and the layer was put at the interface by hand. The potentials have no explicit long-range electrostatics. PET-MAD's energies favour large dipoles more than r²SCAN's do, so it probably exaggerates differences between layers. The slab's free faces can set its gap. The melt's height is fixed by an assumed volume for each oxide, which the added thickness mostly repeats.", "note": "This is one small glass. Its step scatters from glass to glass by 0.6 to 1.2 V, depending on the layer, so only the mean of many is a prediction. A state's shares are as the DFT code divides it among the atoms, and another division would give other shares.", "zero_of_the_shifts": "The blank only adds HfO₂ to HfO₂, which should shift nothing, yet its vacuum step lies 0.26 ± 0.05 V from that of the stack with no layer, for an unknown cause. So the zero of these shifts is unsure by about that much, and those from the blank were mostly more negative than the measured ones. This layer's mean shift is negative from the blank and positive from the stack with no layer, so the calculation doesn't show which way it moves a threshold.", "threshold_shift_of_all_cells_V": {"mean": -0.051, "standard_error": 0.069, "cells": 128, "mean_from_the_stack_with_no_layer": 0.214}, "r2SCAN": {"vacuum_step_hafnia_less_silica_eV": -0.782, "slab_gap_eV": 3.7, "highest_filled_state_shares": {"O": 0.95, "Si": 0.0, "Hf": 0.04, "Be": 0.0, "Ta": 0.0}, "lowest_empty_state_shares": {"O": 0.32, "Si": 0.01, "Hf": 0.05, "Be": 0.01, "Ta": 0.62}, "threshold_shift_V": -0.789, "largest_force_left_eV_per_angstrom": 0.106, "dopants": {"Be": {"effective_coordination_number": 2.91, "oxygen_bond_angstrom": 1.537, "share_of_its_oxygens_on_Si": 0.17, "share_of_its_oxygens_on_Hf": 0.83}, "Ta": {"effective_coordination_number": 4.74, "oxygen_bond_angstrom": 1.914, "share_of_its_oxygens_on_Si": 0.16, "share_of_its_oxygens_on_Hf": 0.64}}, "Si_O_Si_bridges": 45, "oxygens_on_one_Si": 6, "O_O_bonds": 0}, "structure_from_the_learned_potentials": {"cell_angstrom": [10.5, 10.5, 29.0], "elements": "O Si Si O O Si Si O O Si O O O O O O Si Si O O O O O Si O O O O O Si O O Si Si Si O O O O O Si O Si O O Si O Si O O O O O O Si Si Si O Si O Si O O O O O Si Si Si O O O O O O O Hf O O Hf Hf O Hf O Hf O O Hf O O O Hf O O Hf O Hf O O Hf O O O O Hf O O O Hf Hf O O O Hf O Hf O Hf O O O Hf O Hf O Hf O O O Hf O O Hf O O Hf O Hf O O O Hf O O O Be O Ta O O O O Ta O O O Ta Ta Ta O O O O O Ta O O O Be", "tags": "0111011010010010000011001111000001011000110100110100011000110100110110001221211212112121121222211112112222122112222121112112211212111221221121221111111111111111111111111", "positions_angstrom": [[3.617, 1.126, 7.247], [0.593, 0.272, 11.222], [8.397, 0.871, 11.794], [8.292, 1.16, 10.199], [2.63, 7.328, 5.421], [6.907, 4.7, 10.711], [2.999, 1.942, 11.385], [6.095, 4.151, 5.658], [6.722, 7.866, 12.715], [1.507, 3.139, 6.043], [9.418, 0.23, 5.874], [2.032, 8.219, 9.898], [2.141, 4.634, 5.804], [0.182, 6.115, 5.866], [6.264, 3.31, 10.075], [10.441, 2.784, 5.711], [6.279, 2.517, 5.848], [1.749, 6.162, 6.197], [7.219, 9.412, 6.726], [8.988, 1.961, 7.797], [2.05, 0.614, 11.845], [0.339, 9.198, 11.428], [2.459, 2.173, 5.147], [8.832, 9.543, 6.827], [6.822, 4.53, 12.31], [4.695, 8.048, 11.026], [0.228, 6.548, 10.789], [4.281, 8.568, 13.579], [9.32, 8.074, 6.431], [2.61, 7.685, 8.516], [4.846, 8.746, 6.187], [6.202, 2.205, 7.447], [6.778, 5.261, 6.648], [8.211, 8.225, 12.169], [9.443, 6.507, 6.802], [0.317, 0.875, 9.738], [5.752, 3.529, 14.575], [1.699, 2.822, 7.638], [9.465, 6.393, 8.434], [7.808, 2.2, 5.396], [1.188, 7.799, 11.213], [6.046, 6.007, 10.276], [3.26, 8.761, 5.964], [2.074, 7.445, 12.509], [5.09, 1.649, 5.131], [9.194, 1.832, 6.172], [3.027, 1.724, 9.784], [5.33, 8.638, 12.376], [9.324, 9.931, 8.326], [8.487, 4.975, 10.365], [3.969, 6.852, 8.83], [2.619, 8.9, 7.442], [6.53, 4.688, 8.148], [6.97, 5.67, 15.399], [5.642, 1.108, 12.775], [3.077, 2.262, 8.274], [6.088, 8.315, 7.094], [6.265, 6.781, 6.603], [9.287, 6.359, 10.047], [2.086, 3.097, 11.994], [3.602, 1.123, 5.616], [4.497, 1.95, 12.016], [8.343, 5.433, 6.303], [1.749, 6.509, 7.804], [8.267, 9.82, 12.081], [7.208, 1.661, 12.59], [5.746, 3.326, 8.525], [9.353, 0.906, 8.991], [5.24, 7.279, 9.727], [5.972, 8.356, 8.726], [3.092, 10.142, 5.114], [4.138, 3.494, 8.374], [9.543, 7.604, 18.425], [0.195, 7.943, 21.863], [0.243, 9.694, 23.818], [4.367, 6.373, 19.622], [1.609, 9.693, 22.343], [4.285, 9.073, 18.592], [8.046, 0.282, 15.802], [6.858, 2.686, 22.361], [5.784, 7.986, 19.606], [5.447, 0.941, 21.873], [6.598, 1.84, 15.864], [1.38, 2.713, 20.141], [9.45, 4.437, 23.453], [9.353, 0.249, 18.586], [8.302, 9.69, 23.883], [3.409, 2.175, 17.843], [6.751, 6.218, 20.293], [7.969, 4.436, 22.074], [0.251, 9.443, 16.748], [6.858, 6.187, 22.361], [3.045, 9.691, 23.877], [8.304, 6.19, 23.883], [1.609, 2.692, 22.34], [8.918, 7.608, 16.01], [0.48, 7.854, 19.716], [10.013, 1.175, 12.178], [9.15, 5.142, 13.621], [6.861, 9.688, 22.357], [6.841, 9.76, 20.17], [9.31, 2.354, 19.972], [5.488, 2.686, 23.834], [5.442, 4.436, 21.875], [1.608, 6.193, 22.343], [2.724, 7.943, 22.059], [8.798, 5.038, 18.951], [7.973, 7.938, 22.07], [9.448, 7.939, 23.453], [10.258, 4.142, 19.843], [1.984, 7.765, 18.369], [5.444, 7.932, 21.874], [8.303, 2.686, 23.886], [9.45, 0.94, 23.452], [5.489, 6.185, 23.834], [8.002, 6.182, 17.512], [0.193, 4.442, 21.861], [0.422, 0.992, 19.705], [1.23, 6.063, 20.244], [3.463, 5.613, 16.919], [0.245, 2.692, 23.818], [1.236, 2.199, 13.652], [2.044, 0.593, 18.334], [4.191, 4.44, 23.455], [5.488, 9.689, 23.824], [5.7, 4.557, 19.701], [3.84, 3.807, 19.087], [2.726, 0.94, 22.057], [2.156, 2.998, 16.736], [4.191, 7.939, 23.455], [2.968, 8.466, 15.872], [3.839, 0.434, 16.594], [7.615, 1.087, 19.502], [2.722, 4.445, 22.059], [0.244, 6.19, 23.819], [2.781, 5.675, 18.7], [0.197, 0.946, 21.861], [4.193, 0.939, 23.454], [6.786, 7.656, 17.993], [6.645, 2.796, 20.205], [7.975, 0.939, 22.066], [5.065, 4.843, 16.042], [3.046, 2.692, 23.87], [3.046, 6.193, 23.874], [8.144, 2.928, 15.141], [9.794, 8.296, 17.077], [8.408, 7.581, 10.69], [0.411, 3.81, 16.518], [0.93, 4.678, 18.182], [1.126, 9.662, 20.259], [1.118, 6.767, 14.856], [4.921, 2.869, 16.721], [7.441, 4.355, 14.101], [5.403, 0.886, 14.402], [4.048, 5.942, 14.462], [10.016, 2.35, 17.239], [2.951, 7.364, 14.276], [9.804, 6.575, 14.669], [2.86, 9.41, 17.52], [0.118, 1.052, 14.926], [9.314, 7.751, 13.248], [0.809, 3.822, 14.681], [5.624, 10.184, 12.047], [2.84, 1.519, 14.336], [9.732, 0.533, 16.451], [6.281, 4.948, 17.76], [9.618, 5.247, 16.258], [6.818, 1.421, 17.797], [3.923, 0.852, 15.084]]}, "structure_after_r2SCAN": {"cell_angstrom": [10.5, 10.5, 29.0], "elements": "O Si Si O O Si Si O O Si O O O O O O Si Si O O O O O Si O O O O O Si O O Si Si Si O O O O O Si O Si O O Si O Si O O O O O O Si Si Si O Si O Si O O O O O Si Si Si O O O O O O O Hf O O Hf Hf O Hf O Hf O O Hf O O O Hf O O Hf O Hf O O Hf O O O O Hf O O O Hf Hf O O O Hf O Hf O Hf O O O Hf O Hf O Hf O O O Hf O O Hf O O Hf O Hf O O O Hf O O O Be O Ta O O O O Ta O O O Ta Ta Ta O O O O O Ta O O O Be", "tags": "0111011010010010000011001111000001011000110100110100011000110100110110001221211212112121121222211112112222122112222121112112211212111221221121221111111111111111111111111", "positions_angstrom": [[3.617, 1.126, 7.247], [0.474, 0.284, 11.214], [8.238, 0.879, 11.756], [8.188, 1.171, 10.16], [2.63, 7.328, 5.421], [6.84, 4.699, 10.726], [2.838, 1.934, 11.377], [6.095, 4.151, 5.658], [6.622, 7.869, 12.71], [1.507, 3.139, 6.043], [9.418, 0.23, 5.874], [1.984, 8.2, 9.888], [2.141, 4.634, 5.804], [0.182, 6.115, 5.866], [6.24, 3.301, 10.073], [10.441, 2.784, 5.711], [6.279, 2.517, 5.848], [1.749, 6.162, 6.197], [7.219, 9.412, 6.726], [8.988, 1.961, 7.797], [1.945, 0.57, 11.807], [0.194, 9.21, 11.333], [2.459, 2.173, 5.147], [8.832, 9.543, 6.827], [6.648, 4.522, 12.308], [4.636, 8.054, 11.02], [0.153, 6.547, 10.791], [4.172, 8.515, 13.616], [9.32, 8.074, 6.431], [2.61, 7.685, 8.516], [4.846, 8.746, 6.187], [6.202, 2.205, 7.447], [6.778, 5.261, 6.648], [8.097, 8.24, 12.129], [9.443, 6.507, 6.802], [0.237, 0.941, 9.752], [5.473, 3.613, 14.556], [1.699, 2.822, 7.638], [9.465, 6.393, 8.434], [7.808, 2.2, 5.396], [1.079, 7.83, 11.176], [6.004, 6.009, 10.266], [3.26, 8.761, 5.964], [1.916, 7.537, 12.513], [5.09, 1.649, 5.131], [9.194, 1.832, 6.172], [2.962, 1.726, 9.776], [5.209, 8.625, 12.408], [9.324, 9.931, 8.326], [8.424, 4.971, 10.389], [3.969, 6.852, 8.83], [2.619, 8.9, 7.442], [6.53, 4.688, 8.148], [6.619, 5.787, 15.405], [5.46, 1.127, 12.78], [3.077, 2.262, 8.274], [6.088, 8.315, 7.094], [6.265, 6.781, 6.603], [9.222, 6.349, 10.042], [1.858, 3.064, 11.935], [3.602, 1.123, 5.616], [4.329, 1.985, 12.02], [8.343, 5.433, 6.303], [1.749, 6.509, 7.804], [8.092, 9.826, 11.979], [7.041, 1.644, 12.572], [5.746, 3.326, 8.525], [9.293, 0.91, 8.993], [5.223, 7.296, 9.735], [5.972, 8.356, 8.726], [3.092, 10.142, 5.114], [4.138, 3.494, 8.374], [9.144, 7.747, 18.366], [-0.25, 8.08, 21.815], [-0.202, 9.831, 23.77], [3.964, 6.502, 19.573], [1.164, 9.83, 22.295], [3.885, 9.193, 18.577], [7.716, 0.397, 15.783], [6.413, 2.823, 22.313], [5.395, 8.108, 19.559], [5.002, 1.078, 21.825], [6.279, 1.947, 15.866], [0.98, 2.847, 20.092], [9.005, 4.574, 23.405], [8.952, 0.362, 18.556], [7.857, 9.827, 23.835], [3.056, 2.282, 17.828], [6.346, 6.348, 20.246], [7.524, 4.573, 22.026], [-0.095, 9.554, 16.716], [6.413, 6.324, 22.313], [2.6, 9.828, 23.829], [7.859, 6.327, 23.835], [1.164, 2.829, 22.292], [8.609, 7.711, 15.929], [0.07, 7.992, 19.662], [9.862, 1.16, 12.173], [8.84, 5.276, 13.617], [6.416, 9.825, 22.308], [6.434, 9.881, 20.132], [8.907, 2.497, 19.931], [5.043, 2.823, 23.785], [4.997, 4.573, 21.827], [1.163, 6.33, 22.294], [2.279, 8.08, 22.011], [8.426, 5.19, 18.898], [7.527, 8.075, 22.021], [9.003, 8.076, 23.405], [9.872, 4.283, 19.784], [1.585, 7.894, 18.318], [4.999, 8.069, 21.826], [7.858, 2.823, 23.838], [9.005, 1.076, 23.404], [5.044, 6.322, 23.786], [7.618, 6.316, 17.45], [-0.253, 4.578, 21.813], [0.022, 1.137, 19.656], [0.806, 6.191, 20.178], [3.125, 5.778, 16.866], [-0.2, 2.829, 23.77], [0.965, 2.289, 13.623], [1.669, 0.711, 18.284], [3.746, 4.577, 23.407], [5.042, 9.826, 23.776], [5.289, 4.69, 19.668], [3.444, 3.946, 19.019], [2.281, 1.077, 22.009], [1.832, 3.105, 16.687], [3.746, 8.076, 23.407], [2.674, 8.586, 15.83], [3.512, 0.54, 16.575], [7.224, 1.214, 19.493], [2.277, 4.582, 22.011], [-0.201, 6.327, 23.771], [2.386, 5.829, 18.63], [-0.248, 1.083, 21.813], [3.747, 1.076, 23.405], [6.391, 7.772, 17.938], [6.224, 2.921, 20.158], [7.53, 1.076, 22.018], [4.713, 4.922, 16.032], [2.6, 2.828, 23.822], [2.6, 6.33, 23.826], [7.86, 3.051, 15.201], [9.428, 8.415, 17.021], [8.321, 7.568, 10.664], [0.08, 3.878, 16.462], [0.573, 4.776, 18.112], [0.703, 9.799, 20.208], [0.9, 6.814, 14.86], [4.556, 2.956, 16.672], [7.156, 4.463, 14.143], [5.14, 0.963, 14.398], [3.762, 5.934, 14.4], [9.733, 2.429, 17.287], [2.73, 7.41, 14.281], [9.58, 6.656, 14.666], [2.493, 9.535, 17.472], [-0.205, 1.21, 14.932], [9.223, 7.844, 13.21], [0.513, 3.923, 14.616], [5.44, 10.186, 12.101], [2.54, 1.56, 14.311], [9.394, 0.648, 16.443], [5.912, 5.056, 17.735], [9.298, 5.336, 16.227], [6.426, 1.528, 17.788], [3.645, 0.938, 15.07]]}, "run_times": ["melt and quench of 2 cells with the learned potential PET-MAD, 64 runs (169 atoms): 2,091 to 5,476 s each on 4 vCPUs (AMD EPYC, Intel Xeon).", "r²SCAN relaxation, 128 runs (169 atoms): 141 to 1,250 s each on 16 vCPUs (AMD EPYC, Intel Xeon).", "HSE06 single point, 4 runs (169 atoms): 439 to 1,078 s each on 16 vCPUs (AMD EPYC, Intel Xeon)."]}